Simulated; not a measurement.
{"formula": "C8H12Cu2O8P2", "space_group": "P2_1/c", "property": "surface energy and band edges", "of": {"face": "(0 1 1)", "termination": "half a plane of H, with 3 H at 0.44 Å beneath it as cut"}, "method": {"name": "r²SCAN+rVV10 on a slab, with HSE06 for the band edges that are marked so", "program": "dft", "known_error": "Magnets with a gap are untested, and on ten faces of other crystals ionisation energies were on average 0.8 eV too low in r²SCAN and 0.4 eV off in HSE06, and up to 1.7 and 1.1 too low."}, "notes": ["The slab was started in the crystal's magnetic order, and no other was tried at the face.", "The band edges are the crystal's own, and leave out the face's states in the gap.", "The moments are sizes, for each element's outermost atoms, however deep those lie. Each is within a sphere whose radius is about 0.4 of its atom's shortest bond, so a change in that bond at the face changes the value by that alone.", "The cut leaves half of one plane on each side, and a face that ends in a whole plane can have very different values.", "The cut breaks 5.4 Cu–O (1.94 to 2.38 Å) bonds per nm², besides 1.8 H···O (1.77 Å) hydrogen bonds, for the two new faces together.", "The slab's atoms weren't shaken in DFT, so any distortion that orders the orbitals at the face may have been missed. In our tests with a U on six faces whose ions have a choice of orbitals, shaking lowered two surface energies, by 12 and 23%.", "The slab is bare and stoichiometric. A learned potential (PET-OMat) chose its cut and starting positions, from which r²SCAN+rVV10 relaxed it, with its middle held. A reconstruction may have been missed.", "The remaining notes are on the crystal's structure and ground state.", "r²SCAN binds monovalent Cu in oxides too weakly against divalent Cu and the metal, by about 0.1 eV for each Cu atom in our test against measurement. So it makes Cu₂O unstable against CuO and Cu, though the real one is stable.", "Without a U, the gap in r²SCAN+rVV10 of a compound with moments on an open d shell can be several times too narrow.", "r²SCAN+rVV10 can choose the wrong magnetic order, or give one to a crystal that really has none."], "caution": "Some of these results are doubtful; see the notes after them.", "structure": {"cell": {"a": 10.708, "b": 7.489, "c": 7.328, "beta": 93.03}, "sites": [["Cu", "4e", 0.0349, 0.1884, 0.0663], ["H", "4e", 0.1786, 0.0739, 0.3057], ["H", "4e", 0.1728, 0.5604, 0.6412], ["H", "4e", 0.3052, 0.0644, 0.8515], ["H", "4e", 0.3149, 0.6697, 0.3324], ["H", "4e", 0.3779, 0.2596, 0.5984], ["H", "4e", 0.4523, 0.6984, 0.6141], ["C", "4e", 0.3029, 0.5462, 0.2536], ["C", "4e", 0.4033, 0.5238, 0.1205], ["C", "4e", 0.4313, 0.1457, 0.5545], ["C", "4e", 0.4728, 0.6691, 0.0636], ["P", "4e", 0.1444, 0.5462, 0.1563], ["O", "4e", 0.0598, 0.506, 0.3146], ["O", "4e", 0.1193, 0.7281, 0.0645], ["O", "4e", 0.1318, 0.1046, 0.5138], ["O", "4e", 0.1884, 0.0663, 0.1718]], "relaxed_in": "r²SCAN+rVV10", "starting_structure": "a measured one from the Crystallography Open Database", "slab": {"atoms": 256, "thickness_A": 20.9, "surface_cell": {"a": 10.48, "b": 10.71, "gamma": 87.9}}}, "values": {"surface_energy_J_per_m2": 0.4, "ionisation_energy_eV": 6.05, "electron_affinity_eV": 4.7, "ionisation_energy_hse06_eV": 6.44, "electron_affinity_hse06_eV": 3.44, "gap_at_face_eV": 0.38, "filled_surface_states_above_valence_top_eV": 0.15, "empty_surface_states_below_conduction_bottom_eV": 0.83, "tensile_surface_stress_averaged_over_directions_N_per_m": 0.2, "outer_atoms_move_out_from_slab_middle_A": {"H": 0.02}, "moment_within_spheres_of_topmost_atoms_μB": {"Cu": 0.6}, "their_moment_within_spheres_in_the_crystal_μB": {"Cu": 0.71}}, "ground_state": {"method": "r²SCAN+rVV10", "program": "dft", "energy_above_hull_meV_per_atom": 118, "magnetic_order": "ferrimagnetic", "kind_of_order_is_decided_in_this_method": false}, "notes_on_the_results": {"notes": ["Relaxing moves O atoms by up to 1.1 Å, so the values are of a face that has rearranged, and may no longer end as it was cut.", "Another cut of this face gives 0.38 J/m².", "The remaining notes are on the crystal's structure and ground state.", "The magnetic order is undecided, since the lowest states are too close to rank with confidence.", "The gap depends on the order: in r²SCAN+rVV10 and on the same k-points, another state, with opposed spins and no net moment, has a gap that is 0.07 eV wider."]}, "run_times": {"this_property": ["The learned potential PET-OMat, first guess at the structure, which DFT may not use (64 atoms): 26 s on 4 vCPUs (AMD EPYC).", "The learned potential PET-OMat, screening and relaxations of candidate slabs, 6 runs: from 8 s (at most 96 atoms) to 33 min (at most 200 atoms, 11 faces) on 16 vCPUs, summing to 50 min.", "r²SCAN+rVV10 relaxation in a fixed cell, 7 runs (spin-polarised, cell with vacuum): from 3.5 min (192 atoms, 4 k-points, 8 steps) to 26 min (256 atoms, 9 k-points, 14 steps) on 16 vCPUs (AMD EPYC), summing to 62 min.", "r²SCAN+rVV10 single point, 13 runs (spin-polarised): from 66 s (128 atoms, 6 k-points, cell with vacuum) to 8.4 min (256 atoms, 9 k-points, cell with vacuum) on 16 vCPUs (AMD EPYC), summing to 41 min.", "r²SCAN+rVV10 single point with band energies, 4 runs (spin-polarised): from 27 s (64 atoms, 12 k-points, bands at 1 k-point) to 26 min (256 atoms, 9 k-points, bands at 14 k-points, cell with vacuum) on 16 vCPUs, summing to 61 min.", "HSE06 single point with band energies (64 atoms, 12 k-points, bands at 2 k-points, spin-polarised): 1.9 min on 16 vCPUs (AMD EPYC).", "HSE06 single point (192 atoms, 4 k-points, spin-polarised, cell with vacuum): 2.9 h on 32 vCPUs (AMD EPYC).", "HSE06 single point, out of memory (192 atoms, 4 k-points, spin-polarised, cell with vacuum): 27 s on 16 vCPUs (AMD EPYC).", "HSE06 single point (128 atoms, 6 k-points, spin-polarised, cell with vacuum): 12 min on 16 vCPUs (AMD EPYC).", "Together these used 153 vCPU-hours.", "These runs were for 4 cuts of its faces together."]}}